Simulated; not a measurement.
{"formula": "LaMgSn", "space_group": "P6_3/mmc", "property": "plasma frequency and Fermi velocity", "method": {"name": "r²SCAN", "program": "The DFT code and BoltzTraP2 26.3.1", "known_error": "In our tests on 28 metals, its plasma frequencies missed the measured ones by 13% in the median and were mostly too high, most of all in the magnets Fe and FeSn, at 1.7 and 2.6 times the measured."}, "notes": ["BoltzTraP2 interpolated the bands from 160 irreducible k-points. The sums over the Fermi surface are at 300 K, without spin–orbit coupling. The plasma frequency is Drude's, unscreened. All electrons are taken to have one mean free path λ, which isn't calculated. Correlations that make electrons heavier are left out."], "values": {"plasma_frequency_eV": 1.84, "rms_fermi_velocity_1e5_m_per_s": 4.16, "resistivity_times_mean_free_path_1e-16_ohm_m2": 62.5, "lowest_plasma_frequency_eV": 1.59, "highest_plasma_frequency_eV": 1.95, "resistivity_times_mean_free_path_along_best_axis_1e-16_ohm_m2": 55.1, "resistivity_times_mean_free_path_along_worst_axis_1e-16_ohm_m2": 85.6}, "structure": {"cell": {"a": 4.833, "c": 17.053}, "sites": [["La", "2a", 0, 0, 0], ["La", "2b", 0, 0, 0.25], ["Mg", "4f", "1/3", "2/3", 0.1461], ["Sn", "4f", "1/3", "2/3", 0.6142]], "relaxed_in": "r²SCAN", "starting_structure": "a calculated one from the Alexandria database"}, "ground_state": {"method": "r²SCAN", "program": "dft", "energy_above_hull_meV_per_atom": 19, "magnetic_order": "none"}, "notes_on_the_results": {"notes": ["The plasma frequency is 1.95 eV in the ab plane and 1.59 along c, with a root mean square of 1.84. On their own k-mesh, these sums have 0.21 states per eV and atom at the Fermi level.", "The resistivity times λ is 55.1 × 10⁻¹⁶ Ω m² in the ab plane and 85.6 along c, with a harmonic mean of 62.5.", "The remaining notes are on the crystal's structure and ground state.", "The crystal lies 19 meV per atom above another structure of this formula, one built by analogy with a form of PrMgSn, in space group I4/mmm."]}, "run_times": {"this_property": ["r²SCAN single point with band energies (12 atoms, 192 k-points, bands at 28 k-points): 28 s on 4 vCPUs (Intel Xeon).", "r²SCAN single point with band energies, 4 runs (12 atoms, 192 k-points): from 12 s (bands at 72 k-points) to 34 s (bands at 320 k-points) on 16 vCPUs (Intel Xeon), summing to 85 s.", "BoltzTraP2, band interpolation and Boltzmann transport, 3 runs (12 atoms, 6 bands): from 2 s (160 irreducible k-points) to 3 s (72 irreducible k-points) on 4 vCPUs (AMD EPYC), summing to 8 s.", "Together these used 25 vCPU-minutes."]}}